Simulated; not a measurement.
{"formula": "CdP2", "space_group": "I4_122", "property": "point defect", "of": {"defect": "O on P's site"}, "method": {"name": "r²SCAN supercell at one k-point, searched from several starting structures in PBEsol, corrected for its size, and set against HSE06's band edges", "program": "VASP 6.6.1, with our DFT code for the band edges and the permittivity, and pydefect 0.10.1 for the correction"}, "notes": ["Charges from +1 to −1 were calculated, in a supercell of 48 atoms whose images lie 11.0 Å apart. There, at one mean-value k-point, away from Γ, VASP relaxed twelve defect structures with PBEsol, and then, with r²SCAN, the best at each charge that the defect held. A relaxation stops, often at its first step in the second functional, once it is predicted to gain under 4 meV more in the first or 8 meV in the second, and that gain is counted. One that runs out of steps may have up to 50 meV left. The size correction (after Kumagai and Oba) uses a static permittivity of 12.7 to 14.9 by axis.", "O₂ is taken as no richer than at 1000 K and 1 bar, and all else is at 0 K.", "Only the nearest neighbours are listed, so longer bonds may be left out."], "structure": {"cell": {"a": 7.75, "c": 4.481}, "sites": [["Cd", "4a", 0, 0, 0], ["P", "8f", 0.4234, 0.25, 0.125]], "relaxed_in": "r²SCAN", "starting_structure": "a calculated one from the Alexandria database"}, "values": {"host_band_gap_eV": 1.37, "stable_charges": [1, -1], "transition_levels": [{"charges": "+1/-1", "above_valence_band_eV": 1.19, "below_conduction_band_eV": 0.18}], "formation_energy_with_fermi_level_at_valence_band_top_eV": {"+1": 1.24, "-1": 3.62}, "formation_energy_with_fermi_level_in_mid_gap_eV": 1.93, "growth_for_these_energies": {"favours_the_defect": "most", "chemical_potentials_from_elements_at_0_K_eV": {"O": -3.25, "P": -0.23}, "in_equilibrium_with": ["solid Cd₃P₂ from the Materials Project", "solid Cd₂P₂O₇ from the Materials Project"]}}, "ground_state": {"method": "r²SCAN", "program": "our DFT code", "energy_above_hull_meV_per_atom": 20, "magnetic_order": "none"}, "notes_on_the_results": {"notes": ["Aligned by the mean electrostatic potential, HSE06's valence-band top lies 0.26 eV below r²SCAN's, and its conduction-band bottom 0.12 eV above r²SCAN's, whose gap is 0.99 eV with the supercell's settings. Unless it is said below, a deep level stays put while those edges move, so its depth changes by that edge's shift.", "The level (+1/−1) takes more than one electron at once (negative U), and there the charge 0 lies 0.16 eV higher by a hydrogen-like estimate.", "At a charge of +1, it has 2 P at 1.71 Å, where P had 2 P at 2.21 Å and 2 Cd at 2.63 Å (of which 2 Cd are now 3.13 to 3.20 Å away), and lies 0.5 Å off the site. At a charge of −1, it has 1 P at 1.61 Å and 2 Cd at 2.39 to 2.43 Å, where P had 2 P at 2.21 Å and 2 Cd at 2.63 Å (of which 1 P is now 3.21 Å away), and lies 0.7 Å off the site, and one Cd atom has moved 1.0 Å towards the defect's site.", "The remaining notes are on the crystal's structure and ground state.", "The crystal lies 20 meV per atom above another structure of this formula, one from the Materials Project in space group P4_12_12.", "At its size, the gap in r²SCAN is typically 20 to 40% too narrow, by our tests, and can be under half the real one."], "on_the_method": {"known_error": "Twenty donors' levels were 0.15 eV from measured ones on average, but the seven deeper than 0.1 eV were 0.4 off and the worst 1.4; formation energies were 0.5 eV off for Schottky and Frenkel pairs, nearly all in halides, and a like calculation of neutral oxygen vacancies was 0.8 eV off."}}, "run_times": {"this_property": ["Our DFT code, r²SCAN single point (6 atoms, 81 k-points): 5 s on 4 vCPUs (AMD EPYC).", "Our DFT code, HSE06 single point with band energies (6 atoms, 6×6×6 k-mesh, bands at 1 k-point): 45 s on 16 vCPUs (AMD EPYC).", "Our DFT code, r²SCAN single point with band energies (6 atoms, 192 k-points, bands at 4 k-points): 8 s on 4 vCPUs (AMD EPYC).", "Our DFT code, r²SCAN DFPT Γ-point phonons, permittivity and Born charges with their ground state (6 atoms, 108 k-points, 9×9×9 k-mesh for the density and further k-points of its own for the field's response): 92 s on 4 vCPUs (AMD EPYC).", "pydefect, finite-size charge corrections, 11 runs: 2 to 3 s each on 4 vCPUs (AMD EPYC), summing to 26 s.", "Its runs, timed or not, include those on the perfect crystal, and any on an element, but not those behind its hull of competing phases."]}}